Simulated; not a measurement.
{"formula": "Y4C7", "space_group": "P2_1/c", "property": "point defect", "of": {"defect": "N on C's site", "site": ["C", "4e", 0.2084, 0.1169, 0.95]}, "method": {"name": "HSE06 supercell at one k-point, with the atoms held where r²SCAN left them after a search in PBEsol, and corrected for its size", "program": "VASP 6.6.1, with our DFT code for the band gap and the permittivities, and pydefect 0.10.1 for the correction"}, "notes": ["Only the nearest neighbours are listed, so longer bonds may be left out.", "A shallow level's depth isn't the hybrid's own, since the model takes its mass and permittivity from the study in r²SCAN.", "The remaining notes are on the crystal's structure and ground state.", "In an intermetallic compound, boride, carbide or silicide of a transition metal, the gap in r²SCAN can be too wide as well as too narrow."], "caution": "Some of these results are doubtful; see the notes after them.", "values": {"host_band_gap_eV": 1.18, "stable_charges": [1, 0], "transition_levels": [{"charges": "+1/0", "above_valence_band_eV": 1.17, "below_conduction_band_eV": 0.01, "kind": "shallow donor"}]}, "structure": {"cell": {"a": 3.708, "b": 12.607, "c": 13.778, "beta": 98.74}, "sites": [["Y", "4e", 0.1247, 0.0392, 0.3817], ["Y", "4e", 0.1326, 0.1959, 0.7896], ["Y", "4e", 0.2642, 0.7373, 0.4924], ["Y", "4e", 0.3008, 0.015, 0.1077], ["C", "4e", 0.1674, 0.6405, 0.3243], ["C", "4e", 0.2084, 0.1169, 0.95], ["C", "4e", 0.2456, 0.1101, 0.5484], ["C", "4e", 0.3033, 0.6515, 0.243], ["C", "4e", 0.3749, 0.671, 0.1521], ["C", "4e", 0.4099, 0.5837, 0.7714], ["C", "4e", 0.4147, 0.1043, 0.6396]], "relaxed_in": "r²SCAN", "starting_structure": "a calculated one from the Materials Project"}, "ground_state": {"method": "r²SCAN", "program": "our DFT code", "energy_above_hull_meV_per_atom": 0, "magnetic_order": "none"}, "notes_on_the_results": {"notes": ["Charges from +1 to −1 were calculated, in a supercell of 132 atoms whose images lie 11.1 Å apart. There, at one mean-value k-point, away from Γ, VASP relaxed twelve defect structures with PBEsol, and then, with r²SCAN, the best at each charge that the defect held. A relaxation stops, often at its first step in the second functional, once it is predicted to gain under 4 meV more in the first or 8 meV in the second, and that gain is counted. One that runs out of steps may have up to 50 meV left. The size correction (after Kumagai and Oba) uses a static permittivity of 27 to 36 by axis. Of three sites it is on the one that is lowest at a charge of +1, by 1.25 and 2.88 eV in PBEsol. Its other charges were started only there, and on another site its levels may differ. Of the seven sites that C has, only three were calculated.", "VASP then ran HSE06 on two of the defect's structures and on the perfect cell, with the atoms held. Those are the states that were stable in r²SCAN or might become so, and the hybrid hasn't tested any other charge. The valence-band top is the perfect cell's highest level, moved by r²SCAN's step from its k-point to the true top, and the gap of 1.2 eV is HSE06's by our DFT code.", "As the Fermi level rises through the gap, the defect's charge goes from +1 to 0. (+1/0) is shallow: no deeper state of its electron was found, and a hydrogen-like model with a calculated band mass of 0.8 free-electron masses binds it by roughly 0.01 eV. No negative state was found to be stable in the gap.", "Counting from the valence-band top, the study from r²SCAN's energies, in the same gap, has (+1/0) shallow, about 0.01 eV from the conduction-band bottom by a hydrogen-like model.", "At a charge of +1, it has 6 Y at 2.35 to 2.73 Å, where C had 6 Y at 2.40 to 2.67 Å.", "In HSE06 some of the charge is in a band at a charge of 0, so that state is left out.", "At a charge of −1 the extra electrons spread widely from each of the search's usual starting structures that settled in PBEsol, whose conduction band lies too low. So four distorted starting structures were relaxed again at a k-point where that band lies 0.15 eV higher. None gave a settled structure with those electrons localised in the gap. A DX centre isn't ruled out.", "These further numbers aren't settled. A state at a charge of 0 isn't counted, since some of the charge is in a band. If it is counted, then by HSE06's own states, at +1 and 0, (+1/0) lies 0.03 eV inside the conduction band. The energy of so spread an electron depends on the cell. At its one k-point, the perfect crystal's lowest empty level lies 0.19 eV above the conduction-band bottom, and the electron gains up to 0.07 eV by exchange with itself."], "on_the_method": {"known_error": "Twenty donors' levels were 0.13 eV from measured ones on average, but the eight deeper than 0.1 eV were 0.3 off and the worst 1.2."}}, "run_times": {"this_property": ["Our DFT code, r²SCAN single point (44 atoms, 16 k-points): 45 s on 4 vCPUs (Intel Xeon Platinum 8259CL).", "Our DFT code, HSE06 single point with band energies (44 atoms, 28 k-points, bands at 6 k-points): 8.2 min on 32 vCPUs (AMD EPYC).", "Our DFT code, r²SCAN single point with band energies (44 atoms, 32 k-points, bands at 4 k-points): 17 s on 16 vCPUs (AMD EPYC).", "Our DFT code, r²SCAN DFPT Γ-point phonons, permittivity and Born charges with their ground state (44 atoms, 40 k-points, further k-points of its own for the field's response): 7.5 min on 16 vCPUs (AMD EPYC).", "pydefect, finite-size charge corrections, 12 runs: 2 to 5 s each on 4 vCPUs (AMD EPYC), summing to 37 s.", "Its runs, timed or not, include those on the perfect crystal, and the semilocal search for the defect's structures."]}}